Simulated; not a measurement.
{"step": "(CH3)2NNH2* → CH3N(CH2)NH2* + H*", "covered_by": "F*, 10 in the cell, or 9.9 a nm²", "face": "Rh(111)", "about": "Part of a network of reactions for the thermal atomic layer deposition of Rh on itself. The slab was cut from the crystal at rev-vdW-DF2's lattice (a = 3.811 Å), and is 6.6 Å thick, with its lowest 50% of atoms held. In rev-vdW-DF2's tests of this slab with Cl, CO and an adatom, a finer k-mesh than the energies' moved an energy of adsorption by up to 0.01 eV (0.6%), a wider cell (where the site was the same) by 0.04 eV (2.1%), and more held layers by 0.06 eV (3.0%), where the percentages are of those energies' mean size. The clean slab has no moment in rev-vdW-DF2, but r²SCAN+rVV10 has a magnetic state that is 3 meV an atom lower, which isn't used.", "method": "Plane-wave PAW DFT in our DFT code. rev-vdW-DF2 made the structures and vibrations, from starts that learned potentials proposed, and r²SCAN+rVV10, optB88-vdW and RPBE are single points on those structures. optB88-vdW is close kin to rev-vdW-DF2, so their agreement shows little. RPBE has no dispersion, so it binds large fragments too weakly, to the slab and to each other. A star marks what is adsorbed. Energies are electronic, with no zero-point energy unless they say so. PET-MAD ran with D3 dispersion. The slab is Rh64, with its lowest 32 atoms held, in a cell of 1.01 nm² by 25 Å, with a dipole correction. Its k-mesh is 2×2 shifted for structures and 3×3 shifted for energies, which are extrapolated from a Gaussian smearing of 0.2 eV. Each energy had a search for lower electronic states. rev-vdW-DF2's also tested for a magnet, and the other methods have spin only where it found one. In a bond or a structure the slab's atoms are marked (s) and the layer's (l), and z is from the slab's highest atom under the layer alone. Atoms count as bonded within 1.22 times the sum of their covalent radii plus 0.1 Å, and hollows of different stacking aren't told apart. Wavenumbers are with the slab held still, so by the reduced mass the stretch of a bond to one of its atoms is too low, by up to about half where that atom is much the lighter. The layer is held still too, so the stretch of a heavy atom's bond to one of its light atoms can be several times too low. The layer's copies are spectators, and whatever the equation names is added to them. Every structure has that same count, which stay whole on the slab but are arranged anew, and its energy is taken against the layer alone, as its own search arranged it, which needn't be the lowest way. What is added can squeeze the spectators into the rest of a small cell, which can cost more than on a wide face at this coverage. Only a metal atom that is added, bare or in a complex, may bond to spectators, and not if one of its ligands is their like. Any other bond to one counts as another species, and so as another step. Whether such a layer would form, or last at a process's temperature, isn't tested here. Each reactant and product is at its lowest found, in a cell of its own with the whole layer.", "the_layer_alone_in_rev-vdW-DF2": {"copies_by_their_bonds": {"F to 2 Rh": 4, "F to 1 Rh": 3, "F to 3 Rh": 3}}, "search": "The learned potential PET-MAD began 18 scans and 40 guesses with the bonds half made, tried tops in 64 further arrangements of the spectators, and refined the lowest. DFT tried 3 of its lowest paths, and a lower one may exist. Moves between sites, of the spectators too, are taken to be faster than the step.", "known_errors": ["Against 15 barriers of small molecules on Ru, Rh, Ir and NiAl, derived from measurements (three are those of functionals that match molecular beams, one of them RPBE), the mean absolute error was 0.41 eV (46% of the mean size) in rev-vdW-DF2, 0.50 (55%) in r²SCAN+rVV10, 0.35 (39%) in optB88-vdW and 0.16 (18%) in RPBE. On average rev-vdW-DF2 put the 7 from the gas 0.56 eV (77%) too low, the 5 splittings on the surface 0.29 eV (31%) too low and the 3 recombinations 0.28 eV (22%) too high. In rev-vdW-DF2, 29 differences between them of over 0.2 eV (0.87 on average) were 58% off, and 86% had the right sign. So rev-vdW-DF2 missed our pass mark (0.2 eV and 25%, with differences under 50% off and 85% right in sign). RPBE met it. Trends between faces are barely tested. No measured case had a halogen, a precursor or a large ligand, or was on Mo or a silicide.", "That check is of clean faces. Among spectators only two values were checked, water's binding among O on Ru and CO's barrier to burning among O on Rh (with 0.44 of a layer, against the measured 0.5), and the mean absolute error was 0.18 eV (20% of the mean size) in rev-vdW-DF2, 0.33 (37%) in r²SCAN+rVV10, 0.18 (21%) in optB88-vdW and 0.27 (30%) in RPBE. These are too few for a pass.", "A lower arrangement may exist. A fragment that is no step's reactant has seldom had such a start.", "Of 161 random states and tops on covered faces, a search twice as long from another seed found one lower by over 0.1 eV for 29 (18%), by 1.12 eV at most, and only a higher one for 25. It found one for 1 of the 2 that had none.", "In 14 random cases with no spin in the narrower cells, VASP's r²SCAN+rVV10 gave the saddles' heights over their two ends within 0.008 eV of this program's on average (1.0% of their mean size), and 0.04 eV at worst."], "outcome": "The top is a saddle that was converged on DFT's forces, with a negative curvature along its mode. DFT relaxations from its two sides gave the structures before and after it. Those could stop at 0.05 eV/Å, so either may be a shelf and no true minimum.", "top_above_the_reactants_eV": {"covered": {"rev-vdW-DF2": 0.4, "r²SCAN+rVV10": 0.43, "optB88-vdW": 0.43, "RPBE": 0.61, "range": "0.21 eV, 45% of their mean size (0.03 eV without RPBE)"}, "clean": {"rev-vdW-DF2": 0.7, "r²SCAN+rVV10": 0.67, "optB88-vdW": 0.81, "RPBE": 0.85}}, "top_above_the_free_molecule_eV": {"covered": {"rev-vdW-DF2": -2.7, "r²SCAN+rVV10": -2.8, "optB88-vdW": -2.78, "RPBE": -1.25, "range": "1.55 eV, 65% of their mean size (0.10 eV without RPBE)", "signs": "agree"}, "clean": {"rev-vdW-DF2": -1.01, "r²SCAN+rVV10": -1.32, "optB88-vdW": -0.92, "RPBE": 0.49}}, "rise_of_the_top_from_the_clean_face_eV": {"rev-vdW-DF2": -1.69, "r²SCAN+rVV10": -1.48, "optB88-vdW": -1.86, "RPBE": -1.75, "range": "0.38 eV, 22% of their mean size (0.38 eV without RPBE)", "signs": "agree"}, "rates": {"about": "By transition-state theory, at kT/h over the highest in free energy of the top and the two sides, with no tunnelling, diffusion or count of equivalent paths. Where two fragments meet, a constant is per site, and is to be multiplied by both coverages. The adsorbate's atoms vibrate harmonically on a rigid slab, with imaginary modes and those under 50 cm⁻¹ raised to that, which understates the entropy of what is loosely bound. They leave out the layer's own vibrations and the entropy of its arrangements. The products apart have no energy here, so no rise to them is counted.", "°C": [200, 300, 400], "forward": {"rev-vdW-DF2_zero_point_change_to_the_top_eV": -0.12, "rev-vdW-DF2_prefactor_over_the_top_at_300_°C_per_s": "1.8e+12", "log10_rate_constant_per_s": {"rev-vdW-DF2": [9.3, 9.8, 10.2], "r²SCAN+rVV10": [8.9, 9.5, 10.0], "optB88-vdW": [9.0, 9.6, 10.0], "RPBE": [7.0, 8.0, 8.6], "range": [2.3, 1.8, 1.6], "range_without_RPBE": [0.4, 0.3, 0.2]}}, "from_the_gas": {"about": "Of an ideal gas that is trapped at every collision, and then either leaves or takes this step, on 15 sites a nm². It assumes a free way to where the path begins, which may be a ready hole in the layer, so the real chance may be orders of magnitude lower.", "collisions_per_site_and_s_at_10_Pa": [10000.0, 9500.0, 8700.0], "log10_chance_per_collision_if_the_way_in_is_free": {"rev-vdW-DF2": [0.0, 0.0, 0.0], "r²SCAN+rVV10": [0.0, 0.0, 0.0], "optB88-vdW": [0.0, 0.0, 0.0], "RPBE": [0.0, 0.0, 0.0], "range": [0.0, 0.0, 0.0], "range_without_RPBE": [0.0, 0.0, 0.0]}}}, "in_rev-vdW-DF2": {"apart": {"(CH3)2NNH2*": "N to 1 Rh", "H*": "H to 3 Rh"}, "along_the_path": {"before": {"eV_against_the_top_on_the_structures_mesh": -0.36, "parting_C1–H3_Å": 1.16, "bonded": "N to 1 Rh"}, "top": {"eV_against_the_top_on_the_structures_mesh": 0.0, "parting_C1–H3_Å": 1.87, "bonded": "H to 1 Rh; N to 1 Rh"}, "after": {"eV_against_the_top_on_the_structures_mesh": -0.16, "parting_C1–H3_Å": 2.67, "bonded": "H to 2 Rh; N to 1 Rh"}}, "at_the_top": {"bonds_to_the_slab_Å": {"H3–Rh(s)": [1.62], "N10–Rh(s)": [2.19]}, "own_bonds_Å": {"C1–N5": 1.31, "N5–C6": 1.46, "N5–N10": 1.4}, "bader_charge_e": 0.99, "bader_charges_e": {"C1": 0.56, "N5": -0.8, "C6": 0.32, "N10": -0.69}, "work_function_eV": {"the_layer_alone": 7.8, "with_it": 5.79}, "wavenumbers_cm-1": "380i 86 127 157 193 211 228 316 449 461 496 555 763 794 860 956 996 1077 1108 1162 1224 1350 1400 1414 1421 1434 1524 1572 1727 2914 2958 2976 3009 3037 3094 3163", "to_the_nearest_spectators_Å": ["H12–F(l) 1.65", "H11–F(l) 1.68", "H11–F(l) 2.07"], "structure_Å": "C1 0.00 0.00 3.05; H2 -0.86 0.29 3.66; H3 -0.91 0.23 1.43; H4 0.70 0.75 2.66; N5 0.33 -1.26 3.05; C6 -0.34 -2.33 3.79; H7 0.35 -2.69 4.56; H8 -1.26 -1.93 4.24; H9 -0.61 -3.15 3.10; N10 1.37 -1.69 2.21; H11 2.16 -1.00 2.27; H12 1.68 -2.67 2.43; Rh(s) -0.30 0.49 -0.05; Rh(s) 1.07 -1.81 0.05; F(l) 2.15 -4.19 1.97; F(l) 2.70 0.55 1.92; F(l) 4.00 -1.87 1.87"}}, "doubts": ["The barrier to getting through the layer from the gas has no estimate here, and may be what limits this step."], "run_times": ["a search for a fragment's layers with the learned potential PET-MAD (88 atoms): 1,709 s on 16 vCPUs (AMD EPYC).", "anneals by molecular dynamics, and relaxations with a learned potential, and not DFT (74 atoms): 104 s on one shared H100.", "relaxations with a learned potential, and not DFT (74 atoms): 1 s on one shared H100.", "rev-vdW-DF2 relaxation of a slab in our DFT code, 4 runs (74 atoms): 43 to 80 s each on 16 vCPUs (AMD EPYC).", "rev-vdW-DF2 single point on a slab in our DFT code, with a search for lower electronic states, 4 runs (74 to 86 atoms): 21 to 684 s each on 16 vCPUs (AMD EPYC, Intel Xeon).", "a search for a fragment's poses with the learned potential PET-MAD (76 atoms): 372 s on 16 vCPUs (AMD EPYC).", "a search for a step's saddles with the learned potential PET-MAD, 2 runs (76 to 86 atoms): 1,349 to 1,441 s each on 16 vCPUs (AMD EPYC).", "a search for a fragment's poses among spectators with the learned potential PET-MAD (86 atoms): 351 s on 16 vCPUs (Intel Xeon).", "rev-vdW-DF2 search for a saddle and its ends in our DFT code, with the learned potential PET-MAD choosing the steps (86 atoms): 2,098 s on 16 vCPUs (Intel Xeon).", "r²SCAN+rVV10 single point on a slab in our DFT code, with a search for lower electronic states, 2 runs (74 to 86 atoms): 402 to 497 s each on 16 vCPUs (Intel Xeon).", "optB88-vdW single point on a slab in our DFT code, with a search for lower electronic states, 2 runs (74 to 86 atoms): 101 to 104 s each on 16 vCPUs (Intel Xeon).", "RPBE single point on a slab in our DFT code, with a search for lower electronic states, 2 runs (74 to 86 atoms): 46 to 83 s each on 16 vCPUs (AMD EPYC, Intel Xeon).", "rev-vdW-DF2 force constants of an adsorbate by finite differences in our DFT code, 2 runs (86 atoms): 1,262 to 1,356 s each on 16 vCPUs (Intel Xeon)."]}